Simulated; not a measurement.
{"material": "amorphous Sn₆₇Ga₁₉Zn₁₄ oxide", "nominal_atomic_percent": {"Ga": 6.87, "O": 63.83, "Sn": 24.23, "Zn": 5.06}, "how_its_cells_were_made": "The learned potential PET-MAD-S 1.6 cooled 6 melts of about 99 atoms (starting temperature 3400 to 3600 K) at 74 to 80 K/ps, with its pressure corrected to DFT's, to 45% of their starting temperature, and then to 300 K in a few ps. VASP, in r²SCAN+rVV10 without spin, then relaxed each glass's atoms and volume at 0 K. Springs kept the hot anions from pairing. So fast a quench leaves more disorder than a real glass has, and the composition may really crystallise or unmix.", "cells": 6, "density": {"method": "The volume that VASP's r²SCAN+rVV10 gave after the learned potential's quench.", "known_error": "It was 4% from the measured density (root mean square) in 45 oxide glasses and dense films.", "g_per_cm3": 6.36}, "thermal_conductivity": {"method": "Calculated by the harmonic theory of Allen and Feldman, in r²SCAN+rVV10 without spin, by our plane-wave PAW DFT code. That relaxed each cell's atoms again at its volume, to 0.003 eV/Å, and found its force constants by perturbation theory, at 500 eV and Γ. They were interpolated to 4×4×4 wavevectors, with the long-ranged forces of the Born charges. A mode's diffusivity sums its couplings to the others by the heat flux, and we gave that sum's delta function a Gaussian's standard deviation of 1 to 1.1 meV, which is four spacings of the lower half of the modes. The modes have Bose–Einstein statistics, and the structure is frozen at every temperature. Anharmonicity, the long free paths of sound waves, any electrons' heat and a film's interfaces are left out.", "known_error": "It usually reads low, and it failed its check on films. For about 55 bulk oxide glasses at room temperature, it gave a median 0.8 of the measured value, and 0.65 to 1.1 for eight in ten. About a quarter of those were measured as diffusivities, which we multiplied by our own heat capacities. For 19 oxide and nitride films the median was 0.8 too, but that range was 0.5 to 1.6, and it predicted the changes between one laboratory's films no better than assuming none. In–Zn and In–Ga–Zn oxides read 0.45 to 0.75, and no oxide of Hf or Zr could be checked. Other temperatures are nearly unchecked, and the cold values can be much lower still, as Si₃N₄'s was at 100 K.", "numerical_tests": "In tests on three to fourteen oxide cells each, other k-points, a higher cutoff or HSE06 moved the value at 300 K by under 2%. Twice the atoms moved Al₂O₃'s by 2%, and SiO₂'s by −1 ± 8%. VASP's force constants, with our own sum, agreed within 3% in two cells.", "at_300_k_w_per_m_k": 0.843, "its_standard_error_over_the_cells": 0.01, "by_cell_at_300_k_w_per_m_k": {"1": 0.804, "2": 0.847, "3": 0.884, "4": 0.865, "5": 0.8, "6": 0.86}, "thermal_diffusivity_at_300_k_mm2_per_s": 0.332, "by_temperature_w_per_m_k": {"100 K": 0.454, "150 K": 0.608, "200 K": 0.715, "250 K": 0.79, "300 K": 0.843, "400 K": 0.909, "500 K": 0.945, "600 K": 0.967}}, "minimum_thermal_conductivity": {"method": "Cahill and Pohl's formula, for comparison, with the speeds of sound from Voigt's averages of VASP's r²SCAN+rVV10 elastic constants. For those a learned potential proposed how the ions follow a strain.", "known_error": "For about 75 oxides and nitrides, the value at 300 K was a median 1.0 times the measured one, and 0.7 to 1.6 for eight in ten. Such cells' Young's moduli average about a fifth under the measured ones, so the speeds are probably a tenth low.", "longitudinal_and_transverse_speeds_km_per_s": [5.36, 2.76], "at_300_k_w_per_m_k": 1.0, "at_high_temperature_w_per_m_k": 1.1}, "thermodynamics": {"method": "Our harmonic sums over the same r²SCAN+rVV10 modes of our DFT code, at constant volume.", "known_error": "They weren't checked against measurements. They leave out anharmonicity, expansion, the glass transition and the configurational entropy.", "heat_capacity_j_per_g_k": {"100 K": 0.168, "150 K": 0.25, "200 K": 0.315, "250 K": 0.364, "300 K": 0.4, "400 K": 0.446, "500 K": 0.472, "600 K": 0.488}, "vibrational_entropy_at_300_k_j_per_k_and_mole_of_atoms": 19.8, "zero_point_energy_mev_per_atom": 68.2}, "vibrations": {"method": "Our sums over the same harmonic r²SCAN+rVV10 modes and Allen–Feldman diffusivities of our DFT code, with the cells pooled. A participation ratio is 1 where all atoms share a mode's energy equally.", "known_error": "They weren't checked against measurements. In four cells of various glasses, VASP's wavenumbers agreed within about 5 cm⁻¹ (root mean square). So small a cell describes the lowest band poorly, and overstates a localised mode's participation ratio.", "columns": ["per cent of the modes", "their mean diffusivity in mm²/s", "per cent of the conductivity at 300 K", "their mean participation ratio at Γ", "per cent of the infrared intensity at Γ, by the Born charges of every cell"], "by_wavenumber_per_cm": {"0 to 50": [1.3, 1.057, 5.4, 0.19, 0.2], "50 to 100": [7.2, 0.521, 14.8, 0.26, 1.1], "100 to 150": [10.3, 0.441, 17.6, 0.32, 1.8], "150 to 200": [9.8, 0.401, 14.7, 0.39, 4.2], "200 to 250": [9.5, 0.343, 11.8, 0.4, 6.5], "250 to 300": [8.4, 0.277, 8.0, 0.4, 8.4], "300 to 350": [6.5, 0.22, 4.7, 0.36, 8.1], "350 to 400": [5.2, 0.184, 3.0, 0.26, 7.9], "400 to 450": [5.2, 0.201, 2.9, 0.23, 9.9], "450 to 500": [6.4, 0.256, 4.3, 0.25, 14.9], "500 to 550": [6.3, 0.276, 4.2, 0.27, 10.7], "550 to 600": [5.6, 0.252, 3.1, 0.25, 8.9], "600 to 650": [5.0, 0.219, 2.2, 0.22, 6.9], "650 to 700": [4.7, 0.204, 1.7, 0.2, 4.7], "700 to 750": [4.5, 0.146, 1.0, 0.15, 3.4], "750 to 800": [2.7, 0.074, 0.3, 0.08, 1.6], "800 to 850": [1.1, 0.02, 0.0, 0.03, 0.7], "850 to 900": [0.2, 0.012, 0.0, 0.02, 0.3]}}, "dielectric_response": {"method": "Perturbation theory in r²SCAN+rVV10 by our DFT code, on a shifted 2×2×2 mesh, with the ions' part from the harmonic modes at Γ. One soft mode can dominate that part in a cell, so these are medians over every cell.", "known_error": "These weren't themselves checked against measurements. In 356 oxide cells both constants were a median 2% above those of a method in VASP, whose static constant erred by about 25% against measured oxides. That one was 1.6 to 1.8 times too high for five of nine films with much La or Zr, and only 0.4 to 0.6 of the four highest measured constants, those of Nb₂O₅, SrTa₂O₆, LaLuO₃ and a bismuth borate.", "electronic_dielectric_constant": 4.22, "static_dielectric_constant": 15.2, "mean_born_charges_e": {"Ga": 3.06, "O": -2.07, "Sn": 4.11, "Zn": 2.25}}, "run_times": ["r²SCAN+rVV10 relaxation, perturbation theory with a field and Allen–Feldman sums in our DFT code, 6 runs (97 to 102 atoms): 509 to 831 s each on 16 vCPUs (AMD EPYC)."]}